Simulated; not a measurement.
{"property": "binding energies and charge levels of a defect pair", "host": "bulk 2H-WS₂", "formula": "WS2", "space_group": "P6_3/mmc", "defect": "C on a site of S next to O on a site of S", "symbol": "C_S–O_S", "method": "The defects' values and the gaps are calculated by DFT, and not measured. The main ones are the hybrid HSE06's, with r²SCAN's beside them where those were obtained. The program is the DFT code, a plane-wave PAW code, at 420 eV, with one mean-value k-point in each supercell. In every functional the cell is held at the measured lattice, and the host's sites and the distances between them are r²SCAN's. At each charge r²SCAN relaxed many starts in the small cell (sites, bonds made or broken, spins and random moves), and the best of those in the main cell. HSE06 then relaxed the best few at the charges that might be stable, with further starts where a carrier might settle on one atom. Charged cells have Kumagai and Oba's correction (Phys. Rev. B 89, 195205), by our own code, with the static permittivity. Band edges are the perfect crystal's in the same functional, a hybrid's from a coarse mesh plus r²SCAN's change to a fine one, and they aren't shifted to the measured gap. As a check of the size, r²SCAN's lowest structures were relaxed again in the large cell. There is no spin–orbit coupling, dispersion term or vibrational energy. Each run's spin is collinear and fixed. Open shells with no net spin were tried only on dangling bonds in a covalent crystal, or where some moments had turned over by themselves. Holes on separate anions were mostly tried only with parallel spins, so their net spin is undecided.", "known_error": "Against 60 measured levels of pairs, most of them in Si and none a deep one in an oxide, this method's HSE06 missed by 0.09 eV on average and by at most 0.42, so close levels or spins may be in the wrong order, and 14 of the 60 came out metastable or at or beyond a band's edge. Against 18 measured binding energies HSE06 missed by 0.21 eV on average and by at most 0.74, nearly always binding too strongly. Other functionals' values weren't checked against measurements. Levels in wide-gap oxides and nitrides are probably less sure, since they move with the share of exact exchange. The large cell moved about 95% of r²SCAN's levels and bindings by 0.09 eV or less, though it tends to move a layered host's further. Searching 61 defects again, with three times the random moves, found a lower state in HSE06 for 5 of them, by 0.2 to 0.5 eV, and at 7 of 183 stable charges.", "definitions": "The two parts are nearest neighbours of their kinds of site, and an interstitial lies beside its partner or on an atom beside it. A binding energy is the separate parts' energy less the pair's, so it's positive where they attract. At a fixed charge the parts share it in the cheapest way that their counted states allow, which may leave a hole (h⁺) or an electron (e⁻) to the crystal. At a given Fermi level each has its own stable charge, and electrons come and go at that level. A neutral defect is the lowest of its neutral state and its charged ones with their carriers given to the crystal, at the band's edge or self-trapped. Each charge has the lowest sites, shape and spin that were found for it, so a level may join states on unlike sites. Levels are thermodynamic. Stable charges, structures and unlabelled values are HSE06's. A level at or just beyond an edge is of a localised state, and may lie inside the real gap, above all where HSE06's is too narrow. Another functional's values are for the same charges, from its own valence band, and may lie outside its own gap. They're left out where no such state was obtained in it, or its lowest isn't counted. A state isn't counted if a carrier has over 30% of its weight spread on the far half of the atoms, so shallow, hydrogen-like levels are missing, and such a donor or acceptor shows as charged across the gap. Nor is one in which the host breaks down at an extreme charge, by joining its anions with more holes than the parts bring or by further atoms leaving their sites, though most that have a milder charge's shape do count, as do most pairs with v_O at +2. Such states weren't searched in full. A state's energy is its cell's less the perfect cell's, with its electrons exchanged at the valence band's top and no reservoir for its atoms. Its nearest atoms are in Å from its middle. An atom's moment is the spin in its share of the cell, which can be a neighbour's dangling bond's. A small v is a vacancy.", "notes_with_values_in_HSE06_unless_they_name_another_method": ["Some of these results are doubtful; see the notes after them."], "band_gap_eV": {"HSE06": 1.51, "r2SCAN": 1.09}, "binding_energies": {"at_fixed_charge": [{"reaction": "C_S(0) + O_S(0) → C_S–O_S(0)", "binding_eV": {"HSE06": 0.0, "r2SCAN": 0.0, "r2SCAN_in_the_large_cell": 0.0}}, {"reaction": "C_S(-1) + O_S(0) → C_S–O_S(-1)", "binding_eV": {"HSE06": -0.03, "r2SCAN": -0.02, "r2SCAN_in_the_large_cell": 0.0}}, {"reaction": "C_S(-2) + O_S(0) → C_S–O_S(-2)", "binding_eV": {"HSE06": -0.07, "r2SCAN": -0.06, "r2SCAN_in_the_large_cell": -0.03}}], "by_fermi_level_in_HSE06": [{"fermi_level": "the valence band's top", "reaction": "C_S(0) + O_S(0) → C_S–O_S(0)", "binding_eV": {"HSE06": 0.0}}, {"fermi_level": "mid-gap", "reaction": "C_S(-1) + O_S(0) → C_S–O_S(-1)", "binding_eV": {"HSE06": -0.03}}, {"fermi_level": "the conduction band's bottom", "reaction": "C_S(-2) + O_S(0) → C_S–O_S(-2)", "binding_eV": {"HSE06": -0.07}}], "between_neutral_defects_in_HSE06": {"binding_eV": {"HSE06": 0.0}, "with_their_carriers_in_the_crystal": []}, "further_apart_in_r2SCAN": {"charge": -2, "about": "Some pairings beyond nearest neighbours, on the nearest pair's kinds of site, each relaxed once at its spin, with no search. A negative energy means that it's bound more strongly.", "pairings": [{"sites_apart_Å": 4.44, "energy_above_the_nearest_pair_eV": {"r2SCAN": -0.08}}, {"sites_apart_Å": 4.44, "energy_above_the_nearest_pair_eV": {"r2SCAN": -0.06}}, {"sites_apart_Å": 4.74, "energy_above_the_nearest_pair_eV": {"r2SCAN": -0.01}}]}}, "stable_charges_in_HSE06": [0, -1, -2], "charge_transition_levels": [{"transition": "(0/-1)", "above_valence_band_eV": {"HSE06": 0.56, "r2SCAN": 0.37, "r2SCAN_in_the_large_cell": 0.33}, "below_conduction_band_in_HSE06_eV": 0.95}, {"transition": "(-1/-2)", "above_valence_band_eV": {"HSE06": 1.47, "r2SCAN": 1.17, "r2SCAN_in_the_large_cell": 1.13}, "below_conduction_band_in_HSE06_eV": 0.04}], "parts_alone": {"C_S": {"stable_charges_in_HSE06": [0, -1, -2], "charge_transition_levels": [{"transition": "(0/-1)", "above_valence_band_eV": {"HSE06": 0.53, "r2SCAN": 0.34, "r2SCAN_in_the_large_cell": 0.33}, "below_conduction_band_in_HSE06_eV": 0.98}, {"transition": "(-1/-2)", "above_valence_band_eV": {"HSE06": 1.42, "r2SCAN": 1.13, "r2SCAN_in_the_large_cell": 1.1}, "below_conduction_band_in_HSE06_eV": 0.08}]}, "O_S": {"stable_charges_in_HSE06": [0], "charge_transition_levels": []}}, "states": [{"method": "HSE06", "charge": 0, "stable_for_fermi_levels_eV": [0.0, 0.56], "net_spin_μB": 0, "structure": "One O lies 0.51 Å from a 3-fold site of S, with 3 W at 2.06 Å. One C lies 0.66 Å from a 3-fold site of S, with 3 W at 2.01 to 2.02 Å and 1 S at 2.57 Å. Those two atoms are 4.59 Å apart.", "energy_eV": {"HSE06": 992.072}, "of_which_Kumagai_Oba_correction_eV": 0, "nearest_atoms": ["O -0.01 0.92 2.10", "C 0.01 -0.92 -2.10", "W 1.55 -1.81 -3.04", "W 0.00 0.87 -3.03", "W -1.55 -1.81 -3.03", "W 1.51 1.79 3.19", "W -0.01 -0.83 3.19", "W -1.52 1.79 3.19", "S 0.00 -0.92 -4.67", "S -0.01 0.92 4.82", "S -1.54 -1.76 1.59", "S 1.54 3.60 1.61", "S -3.10 0.92 1.60", "S 3.09 0.92 1.60", "S 1.53 -1.76 1.59", "S -1.56 3.60 1.60", "S 1.56 -3.62 -1.46", "S 3.12 -0.91 -1.46", "S -1.55 -3.62 -1.46", "S -1.56 1.78 -1.45", "S 1.57 1.78 -1.45", "S -3.12 -0.91 -1.46"], "next_state_found": {"method": "HSE06", "higher_by_eV": {"HSE06": 0.02}, "net_spin_μB": 0, "structure": "One O lies 0.53 Å from a 3-fold site of S, with 3 W at 2.05 to 2.07 Å. One C lies 0.66 Å from a 3-fold site of S, with 3 W at 2.02 Å and 1 S at 2.57 Å. Those two atoms are 3.10 Å apart."}}, {"method": "HSE06", "charge": -1, "stable_for_fermi_levels_eV": [0.56, 1.47], "net_spin_μB": 1, "structure": "One O lies 0.52 Å from a 3-fold site of S, with 3 W at 2.06 Å. One C lies 0.55 Å from a 3-fold site of S, with 3 W at 2.05 Å. Those two atoms are 4.49 Å apart. Its largest moments, in μB, are 0.56 on C.", "energy_eV": {"HSE06": 992.627}, "of_which_Kumagai_Oba_correction_eV": 0.282, "nearest_atoms": ["O 0.00 0.92 2.05", "C 0.00 -0.92 -2.05", "W 1.53 -1.80 -3.09", "W 0.00 0.85 -3.09", "W -1.53 -1.80 -3.09", "W 1.51 1.79 3.13", "W -1.52 1.79 3.13", "W 0.00 -0.83 3.13", "S 0.00 -0.92 -4.74", "S 0.00 0.91 4.77", "S -1.54 -1.76 1.54", "S 1.55 3.59 1.55", "S -3.10 0.92 1.55", "S 3.09 0.92 1.55", "S -1.55 3.60 1.55", "S 1.54 -1.76 1.54", "S 3.11 -0.92 -1.51", "S 1.55 1.77 -1.51", "S 1.56 -3.61 -1.51", "S -1.55 -3.61 -1.51", "S -1.55 1.78 -1.51", "S -3.11 -0.92 -1.51"], "next_state_found": {"method": "HSE06", "higher_by_eV": {"HSE06": 0.03}, "net_spin_μB": 1, "structure": "One O lies 0.53 Å from a 3-fold site of S, with 3 W at 2.05 to 2.08 Å. One C lies 0.57 Å from a 3-fold site of S, with 3 W at 2.05 to 2.06 Å. Those two atoms are 3.09 Å apart. Its largest moments, in μB, are 0.55 on C."}}, {"method": "HSE06", "charge": -2, "stable_for_fermi_levels_eV": [1.47, 1.51], "net_spin_μB": 0, "structure": "One O lies 0.33 Å from a 3-fold site of S, with 3 W at 2.09 Å and 1 C at 2.45 Å. One C lies 0.35 Å from a 3-fold site of S, with 3 W at 2.03 Å and 1 O at 2.45 Å. Those two atoms are 2.45 Å apart.", "energy_eV": {"HSE06": 994.096}, "of_which_Kumagai_Oba_correction_eV": 0.879, "nearest_atoms": ["O 0.00 0.00 1.23", "C 0.00 0.00 -1.23", "W 1.43 -0.83 -0.05", "W -1.43 -0.83 -0.05", "W 0.00 1.65 -0.05", "S 1.54 2.68 1.52", "S -3.09 0.00 1.52", "S 3.09 -0.01 1.52", "S -1.55 -2.68 1.52", "S -1.54 2.68 1.52", "S 1.55 -2.68 1.52", "S 1.53 2.70 -1.57", "S 3.11 -0.02 -1.57", "S -1.57 -2.68 -1.57", "S -3.11 -0.02 -1.57", "S -1.54 2.70 -1.57", "S 1.57 -2.68 -1.57"]}], "search": {"charges_tried": [-4, -3, -2, -1, 0, 1, 2], "r2SCAN_relaxations_in_the_small_cell": 326, "r2SCAN_relaxations_in_the_main_cell": 21, "HSE06_relaxations": 10}, "host_crystal": {"lattice": "measured (Schutte et al., Journal of Solid State Chemistry, 1987, doi:10.1016/0022-4596(87)90057-0), with the atoms relaxed in r²SCAN", "primitive_cell_Å": ["3.1530 0.0000 0.0000", "-1.5765 2.7306 0.0000", "0.0000 0.0000 12.3230"], "atoms_Å": ["W 0.0000 1.8204 3.0808", "W 1.5765 0.9102 9.2423", "S 0.0000 1.8204 7.6779", "S 1.5765 0.9102 4.6451", "S 1.5765 0.9102 1.5164", "S 0.0000 1.8204 10.8066"], "static_permittivity_in_r2SCAN_xx_yy_zz": [13.4, 13.4, 5.8], "supercells": {"small": {"atoms": 72, "nearest_image_Å": 10.9}, "main": {"atoms": 120, "nearest_image_Å": 12.6, "matrix": [[0, -4, 0], [1, 0, 1], [-5, -3, 0]], "k_point": [0.23, 0.27, 0.25]}, "large": {"atoms": 240, "nearest_image_Å": 17.6}}}, "notes_on_the_results": {"notes_with_values_in_HSE06_unless_they_name_another_method": ["C_S–O_S(0) has its parts in two layers, facing each other across the gap between them.", "C_S–O_S(-1) has its parts in two layers, facing each other across the gap between them."]}, "run_times": ["search of many r²SCAN relaxations, four at a time, in the small cell, 10 runs (72 atoms): 590 to 2,235 s each on 16 vCPUs (AMD EPYC, Intel Xeon).", "r²SCAN relaxation, in the main cell, 28 runs: 48 to 189 s each on 8 vCPUs (AMD EPYC, Intel Xeon).", "HSE06 band edges, in the primitive cell (6 atoms): 13 s on 32 vCPUs (AMD EPYC).", "r²SCAN band edges, in the primitive cell, 2 runs (6 atoms): 6 to 11 s each on 32 vCPUs (AMD EPYC).", "HSE06 relaxation, in the main cell, 11 runs: 6 to 12 s each on one H100.", "r²SCAN relaxation, in the large cell, 4 runs: 4 to 8 s each on one H100."]}